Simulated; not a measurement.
{"material": "amorphous Co₇₃Hf₁₃Mo₈B₆", "nominal_atomic_percent": {"B": 6.0, "Co": 73.0, "Hf": 13.0, "Mo": 8.0}, "how_its_cells_were_made": "The learned potential PET-OMat-S 1.0 cooled 4 melts of about 100 atoms (starting temperature 3800 to 4200 K) at 100 to 120 K/ps, with its pressure corrected to DFT's, to 45% of their starting temperature, and then to 300 K in a few ps. VASP, in r²SCAN at one k-point, with collinear spin from a ferromagnetic start, then relaxed each glass's atoms and volume at 0 K. So fast a quench leaves more disorder than a real glass has, and the composition may really crystallise or unmix.", "cell": "Number 4 of 4. One cell's values scatter about the glass's.", "atoms_in_the_cell": {"B": 6, "Co": 74, "Hf": 13, "Mo": 8}, "structure": {"method": "A learned potential's quench, relaxed in r²SCAN by VASP.", "cubic_cell_side_angstrom": 10.716, "positions_angstrom": {"B": [[9.77, 6.67, 4.67], [3.27, 7.63, 2.49], [2.35, 0.03, 3.14], [1.22, 5.96, 9.78], [3.55, 4.04, 2.58], [3.72, 4.82, 7.87]], "Co": [[7.54, 0.63, 0.7], [6.04, 7.46, 6.52], [1.55, 1.57, 4.45], [8.65, 4.81, 0.77], [2.24, 4.73, 6.41], [8.85, 0.73, 9.55], [5.72, 6.79, 10.43], [7.06, 2.62, 9.25], [7.14, 3.02, 0.77], [10.46, 5.36, 8.43], [5.75, 2.64, 4.28], [1.15, 2.42, 0.14], [2.8, 9.03, 4.05], [6.05, 4.76, 7.89], [4.07, 5.62, 1.46], [5.31, 3.33, 2.04], [4.29, 0.42, 7.93], [0.81, 5.09, 4.54], [6.75, 0.36, 4.78], [0.78, 1.2, 2.36], [0.16, 6.31, 6.38], [5.86, 9.24, 0.2], [6.61, 4.5, 5.56], [10.45, 10.0, 8.12], [4.25, 9.83, 2.14], [7.03, 7.72, 8.7], [0.63, 1.42, 8.34], [4.5, 3.51, 6.37], [1.68, 6.57, 1.18], [2.34, 7.05, 5.59], [5.1, 8.98, 8.62], [2.75, 1.48, 9.44], [9.7, 7.66, 8.28], [10.19, 3.02, 3.77], [3.46, 1.9, 2.77], [0.48, 9.82, 3.38], [3.32, 5.58, 9.99], [5.46, 7.43, 2.09], [10.01, 8.51, 5.69], [8.28, 3.95, 7.23], [2.01, 9.1, 1.6], [10.44, 8.3, 1.43], [10.01, 6.59, 10.59], [7.65, 3.93, 3.16], [9.11, 4.8, 4.99], [2.17, 10.19, 8.36], [5.65, 0.95, 2.47], [3.55, 8.71, 6.66], [2.96, 5.85, 3.58], [6.57, 0.06, 9.04], [6.53, 5.35, 1.52], [0.41, 4.6, 0.24], [3.3, 3.42, 0.48], [9.26, 8.31, 3.43], [4.45, 5.83, 5.88], [4.42, 3.07, 8.73], [9.41, 10.45, 1.84], [7.48, 8.83, 5.06], [8.19, 2.64, 5.18], [3.45, 9.97, 10.34], [0.96, 8.17, 9.98], [4.68, 6.62, 8.27], [9.06, 1.42, 7.28], [5.68, 9.85, 6.47], [5.51, 4.37, 10.32], [5.19, 5.06, 3.67], [2.14, 6.3, 8.01], [7.74, 1.6, 3.01], [3.03, 8.09, 8.99], [2.68, 1.98, 6.97], [2.63, 0.81, 1.04], [3.7, 7.8, 0.45], [8.03, 7.2, 1.34], [1.09, 8.24, 7.42]], "Hf": [[1.35, 10.29, 5.89], [4.14, 0.5, 4.9], [0.5, 10.68, 10.61], [8.6, 8.96, 10.32], [7.36, 6.52, 3.88], [9.56, 2.44, 1.45], [8.1, 9.63, 7.27], [5.07, 1.38, 10.7], [9.41, 0.41, 4.54], [7.04, 9.48, 2.63], [6.36, 1.88, 6.92], [0.17, 3.08, 6.29], [9.67, 3.16, 9.27]], "Mo": [[0.97, 7.45, 3.54], [8.02, 5.62, 9.33], [2.92, 3.41, 4.62], [1.83, 3.79, 8.78], [10.03, 5.61, 2.53], [8.27, 6.44, 6.73], [1.39, 3.86, 2.34], [4.8, 7.97, 4.39]]}}, "density": {"method": "The volume that VASP's r²SCAN gave after the learned potential's quench.", "known_error": "Against 31 measured amorphous metals it was 3% high on average, and its root-mean-square error in a change was 9%.", "g_per_cm3": 10.1}}